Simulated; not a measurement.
{"formula": "TaCo3Zn2", "space_group": "Cmmm", "property": "electric field gradients and quadrupole couplings", "method": {"name": "r²SCAN", "program": "dft", "known_error": "In our tests on 74 crystals, none a known magnet or with a U, 83 quadrupole couplings lay typically 10% from the measured ones, but small ones can be far off, and in four salts with nearly degenerate d orbitals Fe's Mössbauer splittings were mostly 1.6 to 3 times too large."}, "notes": ["The gradients are for atoms at rest. Vzz is the tensor's principal value of largest size. A coupling is the size of eQVzz/h, for the isotope's tabulated quadrupole moment Q (Stone, IAEA, INDC(NDS)-0833, 2021). A site's number counts its element's sites in the structure's order.", "Spin–orbit coupling is left out, which can move the gradients at and beside Ta. In our tests it moved some heavy elements' by next to nothing, and Bi's in Bi₂Se₃ by over half.", "The gradients are those of the magnetic state, whose order, uneven filling of the orbitals or slight distortion can give a site a gradient or an asymmetry that the structure's symmetry forbids. Where it makes a site's atoms differ, the largest is given. An NQR line leaves out the hyperfine field of that order, which would split it.", "The remaining notes are on the crystal's structure and ground state.", "r²SCAN puts the magnetic metals Cr, Fe and Co too low in energy beside many of their compounds, so one that has been made can seem unstable, most of all where that element is among its competing phases.", "r²SCAN can give a metal moments that are too large, or that the real one lacks, and can choose the wrong order."], "caution": "Some of these results are doubtful; see the notes after them.", "structure": {"cell": {"a": 4.21, "b": 12.616, "c": 5.668}, "sites": [["Ta", "4i", 0, 0.1593, 0], ["Co", "4k", 0, 0, 0.263], ["Co", "8n", 0, 0.331, 0.2506], ["Zn", "2b", 0.5, 0, 0], ["Zn", "2c", 0.5, 0, 0.5], ["Zn", "4j", 0, 0.1685, 0.5]], "relaxed_in": "r²SCAN", "starting_structure": "a calculated one from the Alexandria database"}, "values": {"sites": {"Ta": {"Vzz_1e21_V_per_m2": 6.75, "asymmetry": 0.23, "isotope": "181Ta", "quadrupole_coupling_size_MHz": 518, "highest_NQR_line_MHz": 110}, "Co1": {"Vzz_1e21_V_per_m2": 2.97, "asymmetry": 0.1, "Vzz_axis": "along b", "isotope": "59Co", "quadrupole_coupling_size_MHz": 30.2, "highest_NQR_line_MHz": 6.46}, "Co2": {"Vzz_1e21_V_per_m2": -1.84, "asymmetry": 0.36, "Vzz_axis": "at 24° to its shortest bond (to Zn)", "isotope": "59Co", "quadrupole_coupling_size_MHz": 18.7, "highest_NQR_line_MHz": 3.96}, "Zn1": {"Vzz_1e21_V_per_m2": 3.0, "asymmetry": 0.11, "isotope": "67Zn", "quadrupole_coupling_size_MHz": 8.86, "highest_NQR_line_MHz": 2.65}, "Zn2": {"Vzz_1e21_V_per_m2": -1.78, "asymmetry": 0.06, "isotope": "67Zn", "quadrupole_coupling_size_MHz": 5.25, "highest_NQR_line_MHz": 1.57}, "Zn3": {"Vzz_1e21_V_per_m2": -1.68, "asymmetry": 0.79, "isotope": "67Zn", "quadrupole_coupling_size_MHz": 4.94, "highest_NQR_line_MHz": 1.35}}}, "ground_state": {"method": "r²SCAN", "program": "dft", "energy_above_hull_meV_per_atom": 43, "magnetic_order": "antiferromagnetic"}, "notes_on_the_results": {"notes": ["By Löwdin's projections, Co1's d orbitals hold 7.99 electrons, and dxy + dx²−y² − (dxz + dyz)/2 − dz² is +0.11, with z along the axis of Vzz; Co2's d orbitals hold 7.94 electrons, and dxy + dx²−y² − (dxz + dyz)/2 − dz² is −0.06, with z along the axis of Vzz. These counts move charge from anions to cations, so they compare only between sites with like neighbours, and to about 0.03 electron. A positive imbalance makes Vzz more positive, but uneven p orbitals, which aren't counted, often outweigh it.", "At Ta, Zn1, Zn2 and Zn3, a coarser mesh of k-points may change the gradient by up to a quarter, or by 0.04 × 10²¹ V/m² where it is small."]}, "run_times": {"this_property": ["r²SCAN single point with electric field gradients, 2 runs (12 atoms, spin-polarised): 85 s (576 k-points) and 2.4 min (1,200 k-points) on 16 vCPUs (AMD EPYC).", "r²SCAN single point (12 atoms, 576 k-points, spin-polarised): 92 s on 16 vCPUs (AMD EPYC).", "Together these used 86 vCPU-minutes."]}}